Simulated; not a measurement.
{"material": "Si₀.₂₈₁₂₅Ge₀.₇₁₈₇₅/Ge on Ge₀.₉₀₆₂₅Sn₀.₀₉₃₇₅(001)", "family": "junctions of silicon, germanium and tin", "design": {"substrate": "Ge0.90625Sn0.09375", "face": "001", "first": "Si0.28125Ge0.71875", "second": "Ge"}, "junction": "Si₀.₂₈₁₂₅Ge₀.₇₁₈₇₅/Ge on Ge₀.₉₀₆₂₅Sn₀.₀₉₃₇₅(001)", "substrate": "Ge0.90625Sn0.09375", "face": "001", "method": "VASP. Each layer is strained to the substrate's lattice and relaxed in r²SCAN+rVV10. Its band edges are HSE06's, plus the shift that spin–orbit coupling gives the valence edge in r²SCAN. A superlattice of the two, relaxed in r²SCAN, lines them up. An alloy's conduction edge is the centre of its lowest unfolded valley. Its valence edge comes from the centre of its cell's three top levels, split again by the standard three-band formula, with its parents' calculated splitting under this strain and the cell's own strength of spin–orbit coupling.", "check_against_measurements": {"summary": "Against 19 measured junctions on (001), the barrier for holes missed by 0.10 eV on average, which passed narrowly. Most were measured by only one laboratory each, 17 have pure silicon as one side, and only three differ in tin, by up to 10%. The four barriers for electrons all join silicon to alloys with at most 35% germanium, so those in germanium-rich or tin alloys are unchecked, as are junctions of germanium with its tin alloys, the (110) face and the gaps.", "properties": {"barrier for holes": {"bar": "met", "least_change_taken_as_resolved": "0.2 eV"}, "barrier for electrons": {"bar": "missed, with only four measured junctions against the six needed, though those were 0.05 eV off on average", "least_change_taken_as_resolved": "0.2 eV"}}}, "limits": "The atoms are at rest and the interfaces abrupt. Each layer is taken as coherent and uniform, whether or not it could be grown so. This method's gaps are mostly too small, by up to about 0.3 eV in cubic III–V compounds, 0.5 in cubic II–VI ones and 0.9 in ZnO, so it can close a narrow gap that is really open. Against the centre of the top levels in cells of 256 atoms, in r²SCAN without spin–orbit coupling, an alloy's valence edge was mostly within 0.04 eV, but up to 0.12 too low in alloys of very unlike anions, whose highest, partly localised level lay up to 0.18 above it. The small cell also mixes the valleys, so the conduction edge can lie 0.3 eV above the cell's lowest level, and is then uncertain by about 0.1.", "definition": "A barrier is the step in energy that a carrier meets in passing from the first layer into the second, as the mean of the superlattice's two interfaces. For electrons it is the second layer's conduction edge less the first's, and for holes the first layer's valence edge less the second's.", "barriers_eV": {"HSE06": {"electrons": 0.118, "holes": -0.116}, "HSE06 with spin–orbit coupling": {"electrons": 0.118, "holes": -0.144}}, "alignment_as_calculated": "of type II, with electrons in the first layer and holes in the second, whose edges lie 0.39 eV apart, though its smaller barrier is near enough to zero for the method's error to change the type", "first_layer": {"material": "Si0.28125Ge0.71875", "cell": "one special quasirandom structure of 32 atoms", "unstrained_a_by_Vegards_law_A": 5.589, "mean_strain_in_plane_percent": 2.58, "strain_along_growth_axis_percent": -2.11, "mean_tensile_stress_in_plane_GPa": 3.8, "mean_bond_lengths_A": {"Ge–Ge": 2.468, "Si–Ge": 2.427, "Si–Si": 2.391}, "band_gap_eV": {"HSE06": 0.557, "HSE06 with spin–orbit coupling": 0.533}, "HSE06_valleys_above_conduction_edge_eV": {"Δ": [0.45, 0.44, 0.0], "X": [0.55, 0.55, 0.14], "L": [0.22, 0.24, 0.21, 0.21], "Γ": [0.64]}, "splitting_of_top_two_valence_bands_from_its_parents_under_this_strain_eV": 0.288, "small_cells_own_highest_level_above_the_valence_edge_eV": 0.001, "structure_before_relaxing": {"cell_A": [[8.108, 0.0, 0.0], [0.0, 8.108, 0.0], [0.0, 0.0, 10.914]], "symbols": ["Si", "Si", "Si", "Ge", "Ge", "Si", "Ge", "Ge", "Ge", "Ge", "Ge", "Si", "Ge", "Ge", "Ge", "Si", "Ge", "Si", "Ge", "Ge", "Ge", "Ge", "Ge", "Ge", "Si", "Ge", "Ge", "Ge", "Ge", "Ge", "Ge", "Si"], "positions_A": [[0.0, 0.0, 0.682], [2.027, 0.0, 2.046], [2.027, 2.027, 3.411], [0.0, 2.027, 4.775], [0.0, 0.0, 6.139], [2.027, 0.0, 7.503], [2.027, 2.027, 8.868], [0.0, 2.027, 10.232], [0.0, 4.054, 0.682], [2.027, 4.054, 2.046], [2.027, 6.081, 3.411], [0.0, 6.081, 4.775], [0.0, 4.054, 6.139], [2.027, 4.054, 7.503], [2.027, 6.081, 8.868], [0.0, 6.081, 10.232], [4.054, 0.0, 0.682], [6.081, 0.0, 2.046], [6.081, 2.027, 3.411], [4.054, 2.027, 4.775], [4.054, 0.0, 6.139], [6.081, 0.0, 7.503], [6.081, 2.027, 8.868], [4.054, 2.027, 10.232], [4.054, 4.054, 0.682], [6.081, 4.054, 2.046], [6.081, 6.081, 3.411], [4.054, 6.081, 4.775], [4.054, 4.054, 6.139], [6.081, 4.054, 7.503], [6.081, 6.081, 8.868], [4.054, 6.081, 10.232]]}, "structure_after_relaxing": {"cell_A": [[8.108, 0.0, 0.0], [0.0, 8.108, 0.0], [0.0, 0.0, 10.942]], "symbols": ["Si", "Si", "Si", "Ge", "Ge", "Si", "Ge", "Ge", "Ge", "Ge", "Ge", "Si", "Ge", "Ge", "Ge", "Si", "Ge", "Si", "Ge", "Ge", "Ge", "Ge", "Ge", "Ge", "Si", "Ge", "Ge", "Ge", "Ge", "Ge", "Ge", "Si"], "positions_A": [[0.003, -0.023, 0.712], [1.998, 0.014, 2.046], [2.026, 2.0, 3.373], [0.032, 2.019, 4.752], [0.032, -0.028, 6.156], [2.027, -0.013, 7.537], [2.023, 1.996, 8.879], [0.003, 1.988, 10.284], [0.008, 4.076, 0.66], [2.049, 4.039, 2.044], [1.999, 6.108, 3.407], [0.006, 6.089, 4.776], [0.005, 4.082, 6.119], [2.019, 4.066, 7.534], [2.027, 6.113, 8.933], [0.008, 6.117, 10.293], [4.051, -0.027, 0.719], [6.111, -0.011, 2.026], [6.082, 1.995, 3.379], [4.021, 2.008, 4.752], [4.021, -0.002, 6.179], [6.08, -0.008, 7.53], [6.084, 2.024, 8.901], [4.05, 2.043, 10.285], [4.045, 4.081, 0.669], [6.059, 4.066, 2.023], [6.11, 6.114, 3.414], [4.049, 6.097, 4.775], [4.049, 4.054, 6.141], [6.089, 4.063, 7.527], [6.08, 6.085, 8.955], [4.046, 6.067, 10.294]]}}, "second_layer": {"material": "Ge", "cell": "four atoms", "unstrained_a_by_Vegards_law_A": 5.65, "mean_strain_in_plane_percent": 1.47, "strain_along_growth_axis_percent": -1.0, "mean_tensile_stress_in_plane_GPa": 1.9, "mean_bond_lengths_A": {"Ge–Ge": 2.462}, "band_gap_eV": {"HSE06": 0.558, "HSE06 with spin–orbit coupling": 0.506}, "HSE06_valleys_above_conduction_edge_eV": {"Γ": [-0.0], "L": [0.04, 0.04, 0.04, 0.04], "Δ": [0.46, 0.46, 0.23], "X": [0.65, 0.65, 0.45]}, "r2SCAN_splitting_of_top_two_valence_bands_eV": 0.152, "structure_before_relaxing": {"cell_A": [[4.054, 0.0, 0.0], [0.0, 4.054, 0.0], [0.0, 0.0, 5.573]], "symbols": ["Ge", "Ge", "Ge", "Ge"], "positions_A": [[0.0, 0.0, 0.697], [2.027, 0.0, 2.09], [2.027, 2.027, 3.483], [0.0, 2.027, 4.876]]}, "structure_after_relaxing": {"cell_A": [[4.054, 0.0, 0.0], [0.0, 4.054, 0.0], [0.0, 0.0, 5.593]], "symbols": ["Ge", "Ge", "Ge", "Ge"], "positions_A": [[0.0, -0.0, 0.699], [2.027, 0.0, 2.098], [2.027, 2.027, 3.496], [-0.0, 2.027, 4.894]]}}, "superlattice_before_relaxing": {"cell_A": [[8.108, 0.0, 0.0], [0.0, 8.108, 0.0], [0.0, 0.0, 33.193]], "symbols": ["Si", "Si", "Si", "Ge", "Ge", "Si", "Ge", "Ge", "Ge", "Ge", "Ge", "Si", "Ge", "Ge", "Ge", "Si", "Ge", "Si", "Ge", "Ge", "Ge", "Ge", "Ge", "Ge", "Si", "Ge", "Ge", "Ge", "Ge", "Ge", "Ge", "Si", "Si", "Si", "Si", "Ge", "Ge", "Ge", "Ge", "Si", "Ge", "Si", "Ge", "Ge", "Si", "Ge", "Ge", "Ge", "Ge", "Ge", "Ge", "Ge", "Ge", "Ge", "Ge", "Ge", "Ge", "Ge", "Ge", "Ge", "Ge", "Ge", "Ge", "Ge", "Ge", "Ge", "Ge", "Ge", "Ge", "Ge", "Ge", "Ge", "Ge", "Ge", "Ge", "Ge", "Ge", "Ge", "Ge", "Ge", "Ge", "Ge", "Ge", "Ge", "Ge", "Ge", "Ge", "Ge", "Ge", "Ge", "Ge", "Ge", "Ge", "Ge", "Ge", "Ge"], "positions_A": [[0.003, 8.084, 0.712], [1.998, 0.014, 2.046], [2.026, 2.0, 3.373], [0.032, 2.019, 4.752], [0.032, 8.079, 6.156], [2.027, 8.095, 7.537], [2.023, 1.996, 8.879], [0.003, 1.988, 10.284], [0.008, 4.076, 0.66], [2.049, 4.039, 2.044], [1.999, 6.108, 3.407], [0.006, 6.089, 4.776], [0.005, 4.082, 6.119], [2.019, 4.066, 7.534], [2.027, 6.113, 8.933], [0.008, 6.117, 10.293], [4.051, 8.08, 0.719], [6.111, 8.097, 2.026], [6.082, 1.995, 3.379], [4.021, 2.008, 4.752], [4.021, 8.106, 6.179], [6.08, 8.1, 7.53], [6.084, 2.024, 8.901], [4.05, 2.043, 10.285], [4.045, 4.081, 0.669], [6.059, 4.066, 2.023], [6.11, 6.114, 3.414], [4.049, 6.097, 4.775], [4.049, 4.054, 6.141], [6.089, 4.063, 7.527], [6.08, 6.085, 8.955], [4.046, 6.067, 10.294], [0.003, 8.084, 11.654], [1.998, 0.014, 12.988], [2.026, 2.0, 14.315], [0.032, 2.019, 15.694], [0.008, 4.076, 11.602], [2.049, 4.039, 12.985], [1.999, 6.108, 14.349], [0.006, 6.089, 15.717], [4.051, 8.08, 11.66], [6.111, 8.097, 12.968], [6.082, 1.995, 14.321], [4.021, 2.008, 15.694], [4.045, 4.081, 11.611], [6.059, 4.066, 12.965], [6.11, 6.114, 14.356], [4.049, 6.097, 15.717], [0.0, 0.0, 17.112], [2.027, 0.0, 18.51], [2.027, 2.027, 19.909], [0.0, 2.027, 21.307], [0.0, 0.0, 22.705], [2.027, 0.0, 24.104], [2.027, 2.027, 25.502], [0.0, 2.027, 26.9], [0.0, 0.0, 28.299], [2.027, 0.0, 29.697], [2.027, 2.027, 31.096], [0.0, 2.027, 32.494], [0.0, 4.054, 17.112], [2.027, 4.054, 18.51], [2.027, 6.081, 19.909], [0.0, 6.081, 21.307], [0.0, 4.054, 22.705], [2.027, 4.054, 24.104], [2.027, 6.081, 25.502], [0.0, 6.081, 26.9], [0.0, 4.054, 28.299], [2.027, 4.054, 29.697], [2.027, 6.081, 31.096], [0.0, 6.081, 32.494], [4.054, 0.0, 17.112], [6.081, 0.0, 18.51], [6.081, 2.027, 19.909], [4.054, 2.027, 21.307], [4.054, 0.0, 22.705], [6.081, 0.0, 24.104], [6.081, 2.027, 25.502], [4.054, 2.027, 26.9], [4.054, 0.0, 28.299], [6.081, 0.0, 29.697], [6.081, 2.027, 31.096], [4.054, 2.027, 32.494], [4.054, 4.054, 17.112], [6.081, 4.054, 18.51], [6.081, 6.081, 19.909], [4.054, 6.081, 21.307], [4.054, 4.054, 22.705], [6.081, 4.054, 24.104], [6.081, 6.081, 25.502], [4.054, 6.081, 26.9], [4.054, 4.054, 28.299], [6.081, 4.054, 29.697], [6.081, 6.081, 31.096], [4.054, 6.081, 32.494]]}, "superlattice_after_relaxing": {"cell_A": [[8.108, 0.0, 0.0], [0.0, 8.108, 0.0], [0.0, 0.0, 33.193]], "symbols": ["Si", "Si", "Si", "Ge", "Ge", "Si", "Ge", "Ge", "Ge", "Ge", "Ge", "Si", "Ge", "Ge", "Ge", "Si", "Ge", "Si", "Ge", "Ge", "Ge", "Ge", "Ge", "Ge", "Si", "Ge", "Ge", "Ge", "Ge", "Ge", "Ge", "Si", "Si", "Si", "Si", "Ge", "Ge", "Ge", "Ge", "Si", "Ge", "Si", "Ge", "Ge", "Si", "Ge", "Ge", "Ge", "Ge", "Ge", "Ge", "Ge", "Ge", "Ge", "Ge", "Ge", "Ge", "Ge", "Ge", "Ge", "Ge", "Ge", "Ge", "Ge", "Ge", "Ge", "Ge", "Ge", "Ge", "Ge", "Ge", "Ge", "Ge", "Ge", "Ge", "Ge", "Ge", "Ge", "Ge", "Ge", "Ge", "Ge", "Ge", "Ge", "Ge", "Ge", "Ge", "Ge", "Ge", "Ge", "Ge", "Ge", "Ge", "Ge", "Ge", "Ge"], "positions_A": [[0.004, 8.116, 0.702], [1.995, 0.026, 2.038], [2.025, 1.999, 3.377], [0.033, 2.017, 4.755], [0.033, 8.076, 6.154], [2.027, 8.092, 7.537], [2.023, 1.994, 8.879], [0.005, 1.986, 10.288], [0.002, 4.048, 0.657], [2.049, 4.028, 2.035], [1.997, 6.109, 3.39], [0.007, 6.09, 4.766], [0.005, 4.085, 6.117], [2.019, 4.068, 7.534], [2.027, 6.113, 8.937], [0.009, 6.118, 10.297], [4.05, 8.108, 0.714], [6.113, 8.106, 2.016], [6.082, 1.992, 3.385], [4.021, 2.006, 4.754], [4.02, 8.103, 6.178], [6.08, 8.097, 7.53], [6.085, 2.023, 8.902], [4.049, 2.042, 10.289], [4.052, 4.055, 0.67], [6.059, 4.057, 2.025], [6.111, 6.117, 3.401], [4.048, 6.098, 4.764], [4.049, 4.056, 6.138], [6.089, 4.065, 7.527], [6.08, 6.085, 8.959], [4.045, 6.067, 10.297], [0.004, 8.082, 11.659], [1.996, 0.011, 12.996], [2.026, 1.998, 14.32], [0.028, 2.024, 15.692], [0.011, 4.078, 11.606], [2.051, 4.04, 12.995], [1.999, 6.11, 14.367], [0.001, 6.083, 15.733], [4.051, 8.078, 11.668], [6.112, 8.093, 12.974], [6.081, 2.0, 14.315], [4.026, 2.009, 15.694], [4.043, 4.083, 11.613], [6.058, 4.068, 12.961], [6.11, 6.108, 14.363], [4.054, 6.095, 15.735], [0.004, -0.021, 17.09], [2.019, -0.003, 18.513], [2.02, 2.03, 19.901], [-0.0, 2.03, 21.307], [-0.001, -0.001, 22.702], [2.028, 0.0, 24.101], [2.027, 2.028, 25.502], [-0.0, 2.027, 26.904], [-0.0, 0.0, 28.306], [2.035, 0.001, 29.697], [2.03, 2.022, 31.103], [-0.001, 1.99, 32.496], [0.005, 4.074, 17.082], [2.024, 4.056, 18.498], [2.026, 6.078, 19.907], [-0.003, 6.078, 21.301], [-0.001, 4.055, 22.705], [2.027, 4.054, 24.101], [2.027, 6.08, 25.502], [0.0, 6.082, 26.903], [-0.001, 4.055, 28.303], [2.022, 4.054, 29.708], [2.027, 6.087, 31.101], [0.006, 6.12, 32.509], [4.05, 0.007, 17.128], [6.089, 0.004, 18.503], [6.088, 2.03, 19.9], [4.054, 2.029, 21.295], [4.055, 0.001, 22.698], [6.08, 0.001, 24.102], [6.08, 2.028, 25.503], [4.054, 2.031, 26.904], [4.054, -0.0, 28.294], [6.073, -0.002, 29.7], [6.078, 2.021, 31.1], [4.055, 2.046, 32.511], [4.049, 4.044, 17.095], [6.084, 4.049, 18.487], [6.081, 6.077, 19.893], [4.057, 6.079, 21.3], [4.055, 4.053, 22.701], [6.08, 4.054, 24.103], [6.08, 6.081, 25.502], [4.054, 6.078, 26.902], [4.054, 4.056, 28.312], [6.086, 4.057, 29.711], [6.08, 6.088, 31.111], [4.048, 6.063, 32.511]]}, "run_times": ["r²SCAN+rVV10 relaxation of a strained layer in VASP, 2 runs (4 to 32 atoms): 159 to 1,767 s each on 16 vCPUs (AMD EPYC).", "r²SCAN and HSE06 levels of a strained layer in VASP, 2 runs (4 to 32 atoms): 297 to 1,892 s each on 16 vCPUs (AMD EPYC).", "r²SCAN levels of a strained layer, without and with spin–orbit coupling, in VASP, 2 runs (4 to 32 atoms): 66 to 839 s each on 16 vCPUs (AMD EPYC).", "r²SCAN relaxation of the superlattice in VASP (96 atoms): 1,754 s on 60 vCPUs (AMD EPYC)."]}